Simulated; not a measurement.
{"formula": "BaLa2Mg3", "space_group": "P4/mmm", "property": "Bader charges", "method": {"name": "r²SCAN, with Bader's analysis of the density", "program": "our DFT code", "known_error": "In our tests on over 100 crystals, our DFT code's and VASP's mean charges of an element differed by 0.01 e in the median, and by about 0.3 e at most, in perchlorates, where our DFT code's match a calculation with all the electrons."}, "notes": ["Sites are numbered by element in the order of the structure's list, and are given only where an element's atoms differ by 0.05 e or more.", "A Bader charge is not an oxidation state: in a salt it's usually smaller, and in an alloy it also counts how the atoms share the space.", "Our own script averages the atoms' charges, and gives any maximum of the density on a bond between two like atoms of a non-metal or metalloid to those atoms.", "Electrons between the atoms, as in an electride, count as an atom's unless the density has a maximum there."], "structure": {"cell": {"a": 4.07, "c": 12.544}, "sites": [["Ba", "1a", 0, 0, 0], ["La", "2g", 0, 0, 0.3491], ["Mg", "1d", 0.5, 0.5, 0.5], ["Mg", "2h", 0.5, 0.5, 0.1957]], "relaxed_in": "r²SCAN", "starting_structure": "a calculated one from the Alexandria database"}, "values": {"mean_charges_e": {"Ba": 0.88, "La": 0.64, "Mg": -0.72}, "charges_of_unlike_sites_e": {"Mg1": -0.58, "Mg2": -0.79}, "mean_basin_volumes_Å3": {"Ba": 35.3, "La": 33.7, "Mg": 35.0}}, "ground_state": {"method": "r²SCAN", "program": "our DFT code", "energy_above_hull_meV_per_atom": 29, "magnetic_order": "none"}, "run_times": {"this_property": ["Our DFT code, r²SCAN single point with Bader charges (6 atoms, 432 k-points): 14 s on 4 vCPUs (AMD EPYC)."]}}